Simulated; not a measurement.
{"formula": "BaSr2TiO5", "space_group": "Immm", "property": "infrared spectrum", "method": {"name": "r²SCAN, from the harmonic vibrations at Γ and the Born charges", "program": "dft", "known_error": "In our tests of r²SCAN on 200 measured infrared and Raman lines of 41 crystals, half of the frequencies were within 1.6% and nine in ten within 7%, soft ones worst, but no intensity was compared with a measurement."}, "notes": ["By symmetry, the optical modes are 3Ag + B1g + 2B2g + 3B3g, seen in Raman spectra alone; 5B1u + 5B2u + 4B3u, seen in infrared spectra alone; and Au, seen in neither.", "Only a few kinds of bond are examined in naming a mode's motion, so it may also stretch others.", "The lines are at their harmonic, transverse frequencies. Stability away from Γ wasn't calculated. Intensities are areas, averaged over directions and for a mole of the formula as it's written. A relative one has the largest as 100, and is null where symmetry forbids the line. Brackets give the direction of the field that is absorbed. Only the main shares of the kinetic energy are given.", "The remaining notes are on the crystal's structure and ground state.", "In a wide-gap oxide of Ti, V, Nb, Ta, Mo or W, the gap in r²SCAN is typically 0 to 15% below the measured edge of absorption, by our tests."], "caution": "Some of these results are doubtful; see the notes after them.", "values": {"infrared_active_lines": 14, "strongest_line_cm-1": 309, "its_intensity_km_per_mol": 2165, "total_intensity_km_per_mol": 10203, "highest_polar_longitudinal_frequency_cm-1": 667, "lines": [{"frequency_cm-1": 58, "symmetry": "B2u (∥ b)", "relative_intensity": 18, "raman_active": false, "kinetic_energy": "Ba 56%, Sr 31%"}, {"frequency_cm-1": 58, "symmetry": "B3u (∥ a)", "relative_intensity": 10, "raman_active": false, "kinetic_energy": "Ba 68%, Sr 20%"}, {"frequency_cm-1": 105, "symmetry": "B1u (∥ c)", "relative_intensity": 0, "raman_active": false, "kinetic_energy": "Ba 67%"}, {"frequency_cm-1": 140, "symmetry": "B2g", "relative_intensity": null, "raman_active": true, "kinetic_energy": "Sr 99%"}, {"frequency_cm-1": 166, "symmetry": "B2u (∥ b)", "relative_intensity": 17, "raman_active": false, "kinetic_energy": "O 41%, Ti 30%, Sr 22%"}, {"frequency_cm-1": 172, "symmetry": "B3g", "relative_intensity": null, "raman_active": true, "kinetic_energy": "O 95%"}, {"frequency_cm-1": 182, "symmetry": "Ag", "relative_intensity": null, "raman_active": true, "kinetic_energy": "Sr 100%"}, {"frequency_cm-1": 184, "symmetry": "B3u (∥ a)", "relative_intensity": 77, "raman_active": false, "kinetic_energy": "O 61%, Sr 37%"}, {"frequency_cm-1": 194, "symmetry": "B3g", "relative_intensity": null, "raman_active": true, "kinetic_energy": "Sr 95%"}, {"frequency_cm-1": 200, "symmetry": "B3u (∥ a)", "relative_intensity": 80, "raman_active": false, "kinetic_energy": "Ti 86%", "motion": "stretches Ti–O"}, {"frequency_cm-1": 214, "symmetry": "B2u (∥ b)", "relative_intensity": 0, "raman_active": false, "kinetic_energy": "O 100%"}, {"frequency_cm-1": 224, "symmetry": "Au", "relative_intensity": null, "raman_active": false, "kinetic_energy": "O 100%"}, {"frequency_cm-1": 244, "symmetry": "B1u (∥ c)", "relative_intensity": 89, "raman_active": false, "kinetic_energy": "O 70%, Sr 30%"}, {"frequency_cm-1": 296, "symmetry": "B2g", "relative_intensity": null, "raman_active": true, "kinetic_energy": "O 99%"}, {"frequency_cm-1": 296, "symmetry": "B1g", "relative_intensity": null, "raman_active": true, "kinetic_energy": "O 100%"}, {"frequency_cm-1": 309, "symmetry": "B2u (∥ b)", "relative_intensity": 100, "raman_active": false, "kinetic_energy": "Ti 45%, O 43%", "motion": "stretches Ti–O"}, {"frequency_cm-1": 336, "symmetry": "B1u (∥ c)", "relative_intensity": 13, "raman_active": false, "kinetic_energy": "Ti 49%, O 36%"}, {"frequency_cm-1": 376, "symmetry": "B1u (∥ c)", "relative_intensity": 37, "raman_active": false, "kinetic_energy": "O 74%, Ti 24%", "motion": "stretches Ti–O"}, {"frequency_cm-1": 413, "symmetry": "B3g", "relative_intensity": null, "raman_active": true, "kinetic_energy": "O 100%", "motion": "stretches Ti–O"}, {"frequency_cm-1": 413, "symmetry": "B2u (∥ b)", "relative_intensity": 1, "raman_active": false, "kinetic_energy": "O 89%"}, {"frequency_cm-1": 436, "symmetry": "Ag", "relative_intensity": null, "raman_active": true, "kinetic_energy": "O 100%"}, {"frequency_cm-1": 508, "symmetry": "B1u (∥ c)", "relative_intensity": 1, "raman_active": false, "kinetic_energy": "O 97%"}, {"frequency_cm-1": 514, "symmetry": "B3u (∥ a)", "relative_intensity": 28, "raman_active": false, "kinetic_energy": "O 100%", "motion": "stretches Ti–O"}, {"frequency_cm-1": 589, "symmetry": "Ag", "relative_intensity": null, "raman_active": true, "kinetic_energy": "O 100%", "motion": "stretches Ti–O"}]}, "structure": {"cell": {"a": 3.878, "b": 5.987, "c": 11.74}, "sites": [["Ba", "2a", 0, 0, 0], ["Sr", "4j", 0.5, 0, 0.2863], ["Ti", "2c", 0.5, 0.5, 0], ["O", "2d", 0.5, 0, 0.5], ["O", "8l", 0, 0.2309, 0.376]], "relaxed_in": "r²SCAN", "starting_structure": "a calculated one from the Alexandria database"}, "ground_state": {"method": "r²SCAN", "program": "dft", "energy_above_hull_meV_per_atom": 29, "magnetic_order": "none"}, "notes_on_the_results": {"notes": ["The second strongest line, at 244 cm⁻¹, is 89% as strong as the strongest, so a small error could make them change places.", "The Born charges, as means over directions and each element's atoms, are 2.74 for Ba, 2.46 for Sr, 5.74 for Ti and −2.68 for O. A line's dipole needn't follow from the mean Born charges, since their principal values run from 1.85 to 3.42 for Ba and from −5.56 to −1.60 for O."]}, "run_times": {"this_property": ["r²SCAN DFPT Γ-point phonons, permittivity and Born charges with their ground state (9 atoms, 64 k-points, further k-points of its own for the field's response): 32 s on 16 vCPUs (Intel Xeon).", "r²SCAN DFPT Γ-point phonons with their ground state (9 atoms, 240 k-points): 54 s on 16 vCPUs (Intel Xeon).", "Together these used 23 vCPU-minutes."]}}